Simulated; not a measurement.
{"formula": "NaCeP2Se6", "space_group": "P2_1/c", "property": "relaxed structure and ground state", "method": {"name": "r²SCAN+rVV10", "program": "dft", "in_general": "The crystal is relaxed with density functional theory in a plane-wave PAW code, using r²SCAN+rVV10, with spin. That is r²SCAN, a meta-GGA functional, with the nonlocal rVV10 term for dispersion forces. DFT starts from a learned potential's guess (PET-MAD or PET-OMat) where that lies near the starting structure, and from the starting structure too where the guess goes far. A few collinear magnetic orders are tried wherever a moment survives, and the relaxation keeps the starting symmetry unless such an order lowers it. All this is at 0 K, for perfectly ordered crystals, without zero-point energy, spin–orbit coupling or a Hubbard U."}, "notes": ["r²SCAN leaves the 4f electron of trivalent Ce at the Fermi level, which can make an insulator a metal. A partly filled 4f shell has several states in r²SCAN, and a calculation can end in one that is up to 0.1 eV per atom above the lowest."], "caution": "Some of these results are doubtful; see the notes after them.", "values": {"volume_Å3_per_atom": 25.24, "density_g_per_cm3": 4.6, "formation_energy_eV_per_atom": -0.923, "cohesive_energy_eV_per_atom": 3.8, "band_gap_eV": 0.98, "least_direct_gap_eV": 0.98, "magnetic_order": "ferromagnetic", "net_spin_moment_μB_per_formula_unit": 1.0, "largest_atomic_spin_moment_μB": 1.0}, "structure": {"cell": {"a": 12.112, "b": 7.681, "c": 11.686, "beta": 111.77}, "sites": [["Na", "4e", 0.1426, 0.1097, 0.3767], ["Ce", "4e", 0.3422, 0.6075, 0.5877], ["P", "4e", 0.1918, 0.6125, 0.2465], ["P", "4e", 0.3187, 0.0996, 0.7479], ["Se", "4e", 0.0833, 0.5015, 0.3392], ["Se", "4e", 0.1123, 0.7, 0.0557], ["Se", "4e", 0.2042, 0.2065, 0.1257], ["Se", "4e", 0.3079, 0.6785, 0.8525], ["Se", "4e", 0.4054, 0.1957, 0.9374], ["Se", "4e", 0.4488, 0.5261, 0.183]], "relaxed_in": "r²SCAN+rVV10", "starting_structure": "a measured one from the Crystallography Open Database", "before_relaxation": {"space_group": "P2_1/c", "cell": {"a": 12.142, "b": 7.698, "c": 11.74, "beta": 111.55}, "sites": [["Na", "4e", 0.1402, 0.1071, 0.3767], ["Ce", "4e", 0.3431, 0.6059, 0.5885], ["P", "4e", 0.1934, 0.6123, 0.249], ["P", "4e", 0.3186, 0.0991, 0.7478], ["Se", "4e", 0.0863, 0.5017, 0.3432], ["Se", "4e", 0.1132, 0.7015, 0.0594], ["Se", "4e", 0.2031, 0.2074, 0.1269], ["Se", "4e", 0.3101, 0.6794, 0.8541], ["Se", "4e", 0.4062, 0.1951, 0.9365], ["Se", "4e", 0.4485, 0.5257, 0.182]]}}, "measured": ["Measured at an unlisted temperature: a = 12.142 Å, b = 7.698 Å, c = 11.740 Å and β = 111.55° (Aitken et al., Inorganic Chemistry, 2001; COD 4317421). The relaxed volume is 1.1% smaller. In the measured cell, the relaxed fractional coordinates put every atom within 0.05 Å of its measured place."], "notes_on_the_results": {"notes": ["Relaxed NaCeP₂Se₆: space group P2_1/c, 40 atoms in the primitive cell, 25.24 Å³ per atom, 4.60 g/cm³", "Neighbours: Na has 8 Se at 3.07 to 3.53 Å [1 more Se at 4.22 Å]. Ce has 9 Se at 3.05 to 3.49 Å. P1 and P2 have 3 Se at 2.16 to 2.21 Å and 1 P at 2.24 Å. Se1 has 1 P at 2.16 Å, 2 Na at 3.07 and 3.09 Å and 1 Ce at 3.49 Å. Se2 and Se3 have 1 P at 2.17 to 2.18 Å, 1 Ce at 3.05 to 3.06 Å and 2 Na at 3.07 to 3.53 Å. Se4 and Se5 have 1 P at 2.19 to 2.20 Å, 1 Na at 3.07 to 3.35 Å and 2 Ce at 3.10 to 3.32 Å. Se6 has 1 P at 2.21 Å and 2 Ce at 3.10 and 3.12 Å. The shortest Ce–P distance is 3.72 Å and Na–P 3.76 Å.", "Formation energy: −0.923 eV per atom, from bcc Na (space group Im-3m), fcc Ce (space group Fm-3m), black P (space group Cmce; measured enthalpies usually start from red P or else from white P, which lies higher) and trigonal Se (space group P3_121).", "Magnetism: undecided, since the lowest states are too close to rank with confidence. One has opposed spins and no net moment, and the results here are for another, which is ferromagnetic, with a net moment of 1.00 μB per formula unit (μ₀M = 0.046 T). The pairs that Se bridges at over 140° are Ce–Se–Ce at 6.24 Å (153°). The moments within atomic spheres, whose radii are about 0.4 of each atom's shortest bond and so grow with it, are Ce 1.00 μB.", "This is the lowest state found from 14 collinear starts. On the structure relaxed from parallel spins, rougher runs with fewer k-points give the states these energies in meV per Ce, by the share of Ce–Ce pairs that are opposed: none at 5.23 Å, all at 5.74 Å, all at 6.24 Å and all at 7.94 Å, −0.1; none at 5.23 Å, half at 5.74 Å, half at 6.24 Å and none at 7.94 Å, −0.1; parallel, 0; all at 5.23 Å, all at 5.74 Å, none at 6.24 Å and none at 7.94 Å, +0.1. With the full k-points, and relaxed only where that promised a gain, the best other state lies 0.1 meV per Ce higher. The list leaves out further states, from +0.3 up.", "Band gap (r²SCAN+rVV10): 0.98 eV, direct, at the zone-boundary point k = (0.5, 0, 0). Both edges belong to the majority spin. The conduction bands are as low at a point near k = (0, 0.39, 0), to within 0.01 eV. Here k is in the reciprocal axes of the conventional cell."]}, "run_times": {"this_calculation": ["The learned potential PET-MAD, first guess at the structure, which DFT may not use (40 atoms): 13 s on 4 vCPUs (Intel Xeon).", "r²SCAN+rVV10 single point, 18 runs: from 67 s (40 atoms, 18 k-points, spin-polarised, light settings) to 16 min (80 atoms, 8 k-points, spin-polarised, light settings) on 16 vCPUs, summing to 1.7 h.", "r²SCAN+rVV10 single point, 4 runs (spin-polarised): from 4.4 min (40 atoms, 48 k-points) to 13 min (40 atoms, 64 k-points) on 32 vCPUs (AMD EPYC), summing to 36 min.", "r²SCAN+rVV10 relaxation (40 atoms, 24 k-points, spin-polarised, 9 steps): 18 min on 16 vCPUs (AMD EPYC).", "r²SCAN+rVV10 single point, with its SCF unconverged, 3 runs (spin-polarised): from 14 min (40 atoms, 64 k-points) to 22 min (80 atoms, 8 k-points, light settings) on 16 vCPUs, summing to 54 min.", "r²SCAN+rVV10 single point with band energies, 2 runs (40 atoms, 48 k-points, spin-polarised): 5.7 min (bands at 62 k-points) and 6.9 min (bands at 38 k-points) on 32 vCPUs (AMD EPYC).", "Together these used 72 vCPU-hours."]}}